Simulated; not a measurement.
{"formula": "BaIn", "space_group": "Cmcm", "property": "optical response and colour of a metal", "method": {"name": "r²SCAN", "program": "dft", "known_error": "In our tests on 21 metals, its reflectance near 633 nm missed the measured one by 4 percentage points in the median, but by 19 to 28 in copper, TiN and AuAl₂, and in an earlier test by 38 in VN."}, "notes": ["The spectrum is that of independent particles, without local fields or spin–orbit coupling. The free electrons' damping isn't calculated, but taken as 0.1 eV. The transitions between bands are smeared by 0.1 eV, and their lifetimes, which would smooth peaks and dips, are left out.", "A reflectance is a flat surface's at normal incidence, and the colour is that of its mirror reflection in daylight. They and ε are means over polarisations. The film is free-standing and has that mean ε, and the sunlight is AM1.5G. The sphere is far smaller than the wavelength, and a value for a range is a mean over photon energy. The dip is the lowest clear local minimum from 390 to 750 nm, and its place is only rough.", "The lowest plasmon is taken as the first energy at which ε₁ rises through zero with an ε₂ under 2, or under 5 if that zero is sharp. The strongest peak of energy loss can lie far higher. Over 8 eV ε₁ often grazes zero, so the plasmon can be many eV wide, and another zero could have counted. Its energy hasn't been tested against measurement."], "values": {"unscreened_plasma_energy_of_free_electrons_eV": 2.02, "least_unscreened_plasma_energy_over_polarisations_eV": 1.91, "polarisation_of_plasmon_and_onset": "along c", "lowest_plasmon_eV": 9.54, "interband_onset_eV": null, "reflectance_percent": {"450 nm": 57, "550 nm": 53, "633 nm": 50, "650 nm": 50}, "permittivity_at_633_nm": {"ε1": 3.9, "ε2": 19}, "dip_in_reflectance": {"wavelength_nm": 650, "reflectance_percent": 50}, "interband_ε2": {"0.5 eV": 20, "0.75 eV": 21, "1 eV": 29, "1.25 eV": 34, "1.5 eV": 23, "2 eV": 20, "3 eV": 12, "5 eV": 3.0}, "colour_CIELAB": {"L*": 78, "a*": -1, "b*": -3, "C*": 3}, "sunlight_absorbed_by_an_opaque_piece_percent": 46, "daylight_through_a_10_nm_film_percent": 22, "width_of_hyperbolic_range_eV": 0.0, "absorption_of_a_small_sphere_in_water_um2_per_um3": {"400 to 700 nm": 16, "700 to 1350 nm": 5.1}, "mean_interband_ε2_from_800_to_2500_nm": 26}, "structure": {"cell": {"a": 8.243, "b": 12.696, "c": 5.579}, "sites": [["Ba", "4c", 0, 0.1264, 0.25], ["Ba", "4c", 0, 0.678, 0.25], ["In", "8g", 0.198, 0.4233, 0.25]], "relaxed_in": "r²SCAN", "starting_structure": "a calculated one from the Materials Project"}, "ground_state": {"method": "r²SCAN", "program": "dft", "energy_above_hull_meV_per_atom": 0, "magnetic_order": "none"}, "notes_on_the_results": {"notes": ["The free electrons' plasma energy is 2.02 eV (1.9 along a, 2.0 along b and 2.2 along c). The plasmon is given for light polarised along c, where the crystal conducts best. That polarisation's ε₁ first rises through zero at 0.41 eV, but with an ε₂ of 21 that is too damped to count as a plasmon. The lowest zero that is sharp, or has little loss, is the plasmon at 9.54 eV.", "Up to 8 eV, the mean ε₂ of the transitions between bands has a local peak of 36 at 1.2 eV. For light polarised along c, the ε₂ of the transitions between bands is already over 1 at 0.3 eV, the lowest energy that is looked at, so no onset is given. A clear window, in which it stays under 1 just above the plasmon, is looked for only where the plasmon lies under 5 eV.", "At 633 nm, depending on the polarisation, it reflects 51% along a, 47% along b and 52% along c, a contrast of 5 points.", "The absorption of a small sphere of it in water has no strong, clear peak between 0.5 and 5 eV, but rises to 173 μm² per μm³ by 5 eV. The sphere's plasmon needs ε₁ near −3.5 and a small ε₂.", "From 2.08 eV to 2.50 eV, ε₁ is negative for one polarisation and positive for another, and that is the widest of several such stretches. But to count as hyperbolic it has to be larger in size than ε₂ in both, and no such range is 0.05 eV wide. Within that stretch it comes nearest at 2.34 eV, where ε is −2.8 + 17i along a, 3.0 + 18i along b and −2.2 + 23i along c."]}, "run_times": {"this_property": ["r²SCAN single point with independent-particle optics (8 atoms, 240 k-points, 98 empty bands): 63 min on 4 vCPUs (Intel Xeon)."]}}